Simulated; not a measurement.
{"formula": "Sr3Al2Bi4", "space_group": "C2/c", "property": "surface energy and band edges", "of": {"face": "(1 0 0)", "termination": "Al, with Bi at 0.76 Å beneath it as cut"}, "method": {"name": "r²SCAN+rVV10 on a slab, with HSE06 for the band edges that are marked so", "program": "dft", "known_error": "In our tests on ten faces, ionisation energies were on average 0.4 eV off in HSE06 and 0.8 in r²SCAN, and up to 1.1 and 1.7 too low (MgO), and seven faces' affinities 0.3 and 0.4 eV off on average, and up to 0.9 and 1.2; the surface energy is untested."}, "notes": ["The slab is bare and stoichiometric. A learned potential (PET-OMat) chose its cut and starting positions, from which r²SCAN+rVV10 relaxed it, with its middle held. A reconstruction may have been missed.", "The remaining notes are on the crystal's structure and ground state.", "The ground state's two gaps alone don't show whether spin–orbit coupling has inverted the bands.", "Without spin–orbit coupling, the gap in r²SCAN+rVV10 of a compound of Pb, Bi or Po can be far wider than the real one, as it is in PbTe and Bi₂Te₃.", "With spin–orbit coupling a gap in r²SCAN+rVV10 is usually too narrow, unless the bands are inverted, so it needn't be nearer the real one than the gap without."], "caution": "Some of these results are doubtful; see the notes after them.", "values": {"surface_energy_J_per_m2": 0.57, "ionisation_energy_eV": 3.9, "electron_affinity_eV": 3.37, "ionisation_energy_hse06_eV": 3.92, "electron_affinity_hse06_eV": 3.29, "gap_at_face_eV": 0.53, "tensile_surface_stress_averaged_over_directions_N_per_m": 0.5, "outer_atoms_move_out_from_slab_middle_A": {"Al": -0.67}}, "structure": {"cell": {"a": 14.705, "b": 11.455, "c": 7.319, "beta": 91.61}, "sites": [["Sr", "4e", 0, 0.1002, 0.25], ["Sr", "8f", 0.1235, 0.375, 0.9766], ["Al", "8f", 0.2059, 0.1229, 0.5804], ["Bi", "8f", 0.1111, 0.3278, 0.4783], ["Bi", "8f", 0.1542, 0.0889, 0.9329]], "relaxed_in": "r²SCAN+rVV10", "starting_structure": "a calculated one from the Alexandria database", "slab": {"atoms": 54, "thickness_A": 22.0, "surface_cell": {"a": 7.32, "b": 11.46, "gamma": 90.0}}}, "ground_state": {"method": "r²SCAN+rVV10", "program": "dft", "energy_above_hull_meV_per_atom": 13, "magnetic_order": "none"}, "notes_on_the_results": {"notes": ["The cut breaks 4.8 Al–Bi (2.80 Å) and 4.8 Sr–Bi (3.34 Å) bonds per nm², besides 4.8 Sr–Al (3.82 Å) contacts, for the two new faces together.", "The values leave out spin–orbit coupling, which takes the crystal's gap from 0.53 to 0.12 eV, and can move both band edges. If it inverts the bands, the real face may have states that cross the gap.", "Another cut of this face gives 0.57 J/m²."]}, "run_times": {"this_property": ["The learned potential PET-OMat, first guess at the structure, which DFT may not use (18 atoms): 9 s on 4 vCPUs (AMD EPYC).", "The learned potential PET-OMat, screening and relaxations of candidate slabs, 3 runs (at most 128 atoms): from 95 s (1 face) to 9.2 min (13 faces) on 16 vCPUs (AMD EPYC), summing to 13 min.", "r²SCAN+rVV10 relaxation in a fixed cell, 10 runs (cell with vacuum): from 35 s (36 atoms, 12 k-points, 4 steps) to 4.7 min (108 atoms, 4 k-points, 9 steps) on 16 vCPUs (Intel Xeon), summing to 17 min.", "r²SCAN+rVV10 single point, 18 runs: from 12 s (18 atoms, 4×4×4 k-mesh) to 2.7 min (108 atoms, 6 k-points, cell with vacuum) on 16 vCPUs, summing to 17 min.", "r²SCAN+rVV10 single point with band energies, 7 runs: from 9 s (18 atoms, 36 k-points, bands at 1 k-point) to 5.1 min (108 atoms, 6 k-points, bands at 12 k-points, cell with vacuum) on 16 vCPUs (Intel Xeon), summing to 15 min.", "HSE06 single point with band energies (18 atoms, 36 k-points, bands at 1 k-point): 30 s on 32 vCPUs (Intel Xeon).", "HSE06 single point, 5 runs (cell with vacuum): from 2.5 min to 6.1 min (both of those: 36 atoms, 6 k-points) on 16 vCPUs (Intel Xeon), summing to 19 min.", "Together these used 22 vCPU-hours.", "These runs were for 5 cuts of its faces together."]}}